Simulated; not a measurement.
{"material": "Cu(111) on Nb₂C(01−12) (anti-CdI₂ structure)", "family": "metal films on conducting carbides and nitrides", "design": {"metal": "Cu(111)", "substrate": "Nb2C(01-12)"}, "interface": "Cu(111) on Nb₂C(01−12) (anti-CdI₂ structure)", "metal_structure": "fcc", "model": "A clean film on a clean face, at 0 K. It is strained to a common cell with at least six of its atoms to a layer, and never to a smaller one or a multiple of that, even where the two lattices match, so it usually meets the face at many different sites. The work of adhesion is the work to part them, or twice the metal's surface energy if that is less. The contact angle follows from it by the Young–Dupré equation.", "method": "r²SCAN+rVV10 with PAW at 450 eV, in the DFT code. The learned potential PET-MAD searched for the face's reconstruction and the film's placing, and DFT relaxed the lowest that it found, with the ceramic's lower half held and the film's outer layers rigid. There is no dipole correction. Each material's crystal and surface energy, and an insulator's band edges, were calculated once beforehand, and aren't among this design's timed runs.", "check_against_measurements": {"summary": "The work of adhesion was compared with published wetting, mostly read at second hand (Samsonov 1980, Xiao 1996, Nicholas 1998, Frage 2002, and others). Nearly all is of liquid drops, whose works were divided by 0.78, the median ratio of the liquids' measured tensions to the calculated surface energies. Only six pairs on these crystals were scored, too few for a verdict. Changes between Ag, Cu, Co and Ni on TiN were 0.89 J/m² off, against 1.68 for predicting none. The one change of substrate was 2.7 J/m² off, against a single doubtful angle for Co on ZrN, so the least change is supported only for a change of metal. On TiN and TiC, Ag, Cu, Co and Sn came out 0.5 to 1.2 J/m² too high. Pairs that reacted in the laboratory or were disputed were left out, though some are allowed here, such as Co on TiC. The angle was not scored, and the height is unchecked. Those six are all on the rock salt structure. Two that were found later, Cu on Mo₂C and Ag on Ti₂SnC, were missed by 0.1 and 0.2 J/m². The second was calculated to wet fully, so its value is just twice silver's surface energy. The other structures are unchecked, as are films of Sb, Bi and compounds.", "properties": {"work of adhesion": {"bar": "missed, with an error in a change of 1.30 J/m² where at most 0.45 was allowed, on 4 independent changes where 8 were needed", "least_change_taken_as_resolved": "1.5 J/m²"}}}, "known_limit": "The work to part is the strained film's, while the metal's surface energy is the unstrained one. The contact angle, the cap on the work of adhesion and any interface energy therefore mix the two, and may be biased where the strain changes the film's area by over 5%, as it does in this cell. The size of that bias wasn't calculated.", "caution": "Some of these results are doubtful; see the notes after them.", "work_of_adhesion_J_per_m2": 3.25, "work_to_part_J_per_m2": 3.25, "work_to_part_before_sides_relax_J_per_m2": 4.46, "work_to_part_by_PET_MAD_J_per_m2": 2.66, "given_back_as_sides_relax_J_per_m2": {"film": 1.07, "ceramic": 0.14}, "contact_angle_degrees": 41, "metal_surface_energy_J_per_m2": 1.85, "ceramic_surface_energy_mean_of_both_faces_J_per_m2": 2.98, "first_layer_above_highest_ceramic_atom_angstrom": 1.85, "first_layer_to_nearest_ceramic_atom": {"Cu–Nb": {"least_angstrom": 2.59, "mean_angstrom": 2.71, "film_atoms": 18, "film_atoms_near_the_least": 18, "near_means_within_angstrom": 0.35}, "Cu–C": {"least_angstrom": 2.07, "mean_angstrom": 3.21, "film_atoms": 18, "film_atoms_near_the_least": 3, "near_means_within_angstrom": 0.35}}, "in_the_top_angstrom_of_a_cell_of_the_bare_face": "2 Nb and 1 C", "area_angstrom2": 92.0, "film_principal_strains": [-0.0267, -0.044], "angle_as_laid_between_film_shortest_in_plane_bond_and_face_shortest_repeat_degrees": 30.4, "k_mesh": [4, 2, 1], "crystals": ["Nb₂C is indexed in P-3m1, with a = 3.127 Å, c = 4.972 Å, as DFT relaxed it. It started from the Materials Project's entry mp-2318, which PET-MAD relaxed first."], "structure_relaxed_by_PET_MAD": {"cell_angstrom": [[-0.0, 7.352, 0.0], [-12.508, 0.0, 0.0], [0.0, 0.0, 27.289]], "elements": ["Nb", "Nb", "Nb", "Nb", "C", "C", "C", "C", "Nb", "Nb", "Nb", "Nb", "Nb", "Nb", "Nb", "Nb", "C", "C", "C", "C", "Nb", "Nb", "Nb", "Nb", "Nb", "Nb", "Nb", "Nb", "C", "C", "C", "C", "Nb", "Nb", "Nb", "Nb", "Nb", "Nb", "Nb", "Nb", "C", "C", "C", "C", "Nb", "Nb", "Nb", "Nb", "Nb", "Nb", "Nb", "Nb", "C", "C", "C", "C", "Nb", "Nb", "Nb", "Nb", "Cu", "Cu", "Cu", "Cu", "Cu", "Cu", "Cu", "Cu", "Cu", "Cu", "Cu", "Cu", "Cu", "Cu", "Cu", "Cu", "Cu", "Cu", "Cu", "Cu", "Cu", "Cu", "Cu", "Cu", "Cu", "Cu", "Cu", "Cu", "Cu", "Cu", "Cu", "Cu", "Cu", "Cu", "Cu", "Cu", "Cu", "Cu", "Cu", "Cu", "Cu", "Cu", "Cu", "Cu", "Cu", "Cu", "Cu", "Cu", "Cu", "Cu", "Cu", "Cu", "Cu", "Cu", "Cu", "Cu", "Cu", "Cu", "Cu", "Cu", "Cu", "Cu", "Cu", "Cu", "Cu", "Cu", "Cu", "Cu", "Cu", "Cu", "Cu", "Cu"], "positions_angstrom": [[-7.816, 5.429, 5.5], [-4.689, 5.429, 5.5], [-1.562, 5.429, 5.5], [-10.943, 5.429, 5.5], [-9.379, 3.944, 5.636], [-6.252, 3.944, 5.636], [-3.125, 3.944, 5.636], [-12.506, 3.944, 5.636], [-7.815, 2.507, 6.082], [-4.688, 2.507, 6.082], [-1.561, 2.507, 6.082], [-10.942, 2.507, 6.082], [-9.38, 0.142, 7.195], [-6.253, 0.142, 7.195], [-3.126, 0.142, 7.195], [-12.507, 0.142, 7.195], [-7.817, 5.982, 7.532], [-4.69, 5.982, 7.532], [-1.563, 5.982, 7.532], [-10.944, 5.982, 7.532], [-9.38, 4.488, 7.851], [-6.254, 4.488, 7.851], [-3.127, 4.488, 7.851], [-12.507, 4.488, 7.851], [-7.817, 2.136, 9.018], [-4.69, 2.136, 9.018], [-1.563, 2.136, 9.018], [-10.944, 2.136, 9.018], [-9.381, 0.628, 9.327], [-6.254, 0.628, 9.327], [-3.127, 0.628, 9.327], [-0.0, 0.628, 9.327], [-7.819, 6.474, 9.664], [-4.687, 6.474, 9.648], [-1.56, 6.471, 9.667], [-10.943, 6.479, 9.641], [-9.375, 4.14, 10.834], [-6.26, 4.13, 10.83], [-3.118, 4.125, 10.842], [-12.526, 4.118, 10.84], [-7.816, 2.636, 11.172], [-4.689, 2.628, 11.149], [-1.572, 2.612, 11.192], [-10.946, 2.637, 11.157], [-9.375, 1.128, 11.446], [-6.262, 1.116, 11.44], [-3.134, 1.093, 11.475], [-12.505, 1.11, 11.466], [-7.785, 6.16, 12.868], [-4.709, 6.088, 12.71], [-1.566, 6.116, 12.855], [-10.955, 6.126, 12.606], [-9.376, 4.695, 13.018], [-6.265, 4.634, 13.02], [-3.125, 4.62, 13.016], [-12.51, 4.641, 13.024], [-7.828, 3.174, 13.279], [-4.699, 3.143, 13.236], [-1.566, 3.11, 13.304], [-10.919, 3.183, 13.252], [-7.218, 9.492, 15.636], [-18.464, 8.214, 14.07], [-11.836, 9.902, 15.636], [-9.67, 8.194, 14.123], [-7.9, 7.227, 15.488], [-18.118, 6.278, 15.417], [-16.043, 9.899, 15.573], [-13.966, 8.781, 15.613], [-12.235, 7.911, 14.172], [-9.702, 5.634, 14.879], [-7.674, 12.126, 15.656], [-18.048, 11.171, 15.645], [-15.846, 7.865, 14.22], [-14.076, 6.447, 15.592], [-12.089, 12.554, 15.013], [-9.468, 10.3, 15.564], [-15.971, 12.44, 15.026], [-13.955, 11.261, 15.781], [-8.406, 11.096, 17.688], [-18.783, 9.94, 17.73], [-12.515, 11.152, 17.698], [-10.492, 9.83, 17.703], [-8.48, 8.628, 17.572], [-18.862, 7.496, 17.502], [-16.683, 11.186, 17.623], [-14.631, 9.917, 17.695], [-12.496, 8.609, 17.64], [-10.541, 7.505, 16.386], [-8.567, 6.224, 17.617], [-18.82, 12.431, 17.671], [-16.748, 8.679, 17.571], [-14.639, 7.5, 17.679], [-12.443, 6.238, 17.488], [-10.486, 12.256, 17.068], [-16.705, 6.263, 17.4], [-14.62, 12.446, 17.697], [-9.058, 12.366, 19.733], [-6.973, 11.14, 19.733], [-13.227, 12.366, 19.733], [-11.143, 11.14, 19.733], [-9.058, 9.915, 19.733], [-6.973, 8.69, 19.733], [-17.396, 12.366, 19.733], [-15.312, 11.14, 19.733], [-13.227, 9.915, 19.733], [-11.143, 8.69, 19.733], [-9.058, 7.464, 19.733], [-6.973, 6.239, 19.733], [-17.396, 9.915, 19.733], [-15.312, 8.69, 19.733], [-13.227, 7.464, 19.733], [-11.143, 6.239, 19.733], [-17.396, 7.464, 19.733], [-15.312, 6.239, 19.733], [-7.668, 9.915, 21.789], [-18.091, 8.69, 21.789], [-11.838, 9.915, 21.789], [-9.753, 8.69, 21.789], [-7.668, 7.464, 21.789], [-18.091, 6.239, 21.789], [-16.007, 9.915, 21.789], [-13.922, 8.69, 21.789], [-11.838, 7.464, 21.789], [-9.753, 6.239, 21.789], [-7.668, 12.366, 21.789], [-18.091, 11.14, 21.789], [-16.007, 7.464, 21.789], [-13.922, 6.239, 21.789], [-11.838, 12.366, 21.789], [-9.753, 11.14, 21.789], [-16.007, 12.366, 21.789], [-13.922, 11.14, 21.789]]}, "structure_relaxed_by_DFT": {"cell_angstrom": [[-0.0, 7.352, 0.0], [-12.508, 0.0, 0.0], [0.0, 0.0, 27.289]], "elements": ["Nb", "Nb", "Nb", "Nb", "C", "C", "C", "C", "Nb", "Nb", "Nb", "Nb", "Nb", "Nb", "Nb", "Nb", "C", "C", "C", "C", "Nb", "Nb", "Nb", "Nb", "Nb", "Nb", "Nb", "Nb", "C", "C", "C", "C", "Nb", "Nb", "Nb", "Nb", "Nb", "Nb", "Nb", "Nb", "C", "C", "C", "C", "Nb", "Nb", "Nb", "Nb", "Nb", "Nb", "Nb", "Nb", "C", "C", "C", "C", "Nb", "Nb", "Nb", "Nb", "Cu", "Cu", "Cu", "Cu", "Cu", "Cu", "Cu", "Cu", "Cu", "Cu", "Cu", "Cu", "Cu", "Cu", "Cu", "Cu", "Cu", "Cu", "Cu", "Cu", "Cu", "Cu", "Cu", "Cu", "Cu", "Cu", "Cu", "Cu", "Cu", "Cu", "Cu", "Cu", "Cu", "Cu", "Cu", "Cu", "Cu", "Cu", "Cu", "Cu", "Cu", "Cu", "Cu", "Cu", "Cu", "Cu", "Cu", "Cu", "Cu", "Cu", "Cu", "Cu", "Cu", "Cu", "Cu", "Cu", "Cu", "Cu", "Cu", "Cu", "Cu", "Cu", "Cu", "Cu", "Cu", "Cu", "Cu", "Cu", "Cu", "Cu", "Cu", "Cu"], "positions_angstrom": [[-7.816, 5.429, 5.5], [-4.689, 5.429, 5.5], [-1.562, 5.429, 5.5], [-10.943, 5.429, 5.5], [-9.379, 3.944, 5.636], [-6.252, 3.944, 5.636], [-3.125, 3.944, 5.636], [-12.506, 3.944, 5.636], [-7.815, 2.507, 6.082], [-4.688, 2.507, 6.082], [-1.561, 2.507, 6.082], [-10.942, 2.507, 6.082], [-9.38, 0.142, 7.195], [-6.253, 0.142, 7.195], [-3.126, 0.142, 7.195], [-12.507, 0.142, 7.195], [-7.817, 5.982, 7.532], [-4.69, 5.982, 7.532], [-1.563, 5.982, 7.532], [-10.944, 5.982, 7.532], [-9.38, 4.488, 7.851], [-6.254, 4.488, 7.851], [-3.127, 4.488, 7.851], [-12.507, 4.488, 7.851], [-7.817, 2.136, 9.018], [-4.69, 2.136, 9.018], [-1.563, 2.136, 9.018], [-10.944, 2.136, 9.018], [-9.381, 0.628, 9.327], [-6.254, 0.628, 9.327], [-3.127, 0.628, 9.327], [0.0, 0.628, 9.327], [-7.819, 6.473, 9.651], [-4.69, 6.473, 9.637], [-1.561, 6.472, 9.656], [-10.945, 6.478, 9.628], [-9.36, 4.155, 10.824], [-6.261, 4.151, 10.82], [-3.114, 4.144, 10.832], [-12.517, 4.138, 10.828], [-7.809, 2.643, 11.143], [-4.686, 2.646, 11.126], [-1.565, 2.628, 11.161], [-10.941, 2.654, 11.138], [-9.373, 1.14, 11.438], [-6.256, 1.127, 11.438], [-3.129, 1.11, 11.469], [-12.504, 1.125, 11.465], [-7.773, 6.168, 12.836], [-4.698, 6.109, 12.679], [-1.562, 6.14, 12.823], [-10.943, 6.145, 12.564], [-9.363, 4.696, 12.983], [-6.254, 4.641, 12.984], [-3.117, 4.643, 12.986], [-12.503, 4.663, 12.987], [-7.815, 3.171, 13.254], [-4.689, 3.156, 13.219], [-1.558, 3.136, 13.278], [-10.916, 3.197, 13.239], [-7.183, 9.469, 15.584], [-18.451, 8.195, 14.017], [-11.845, 9.971, 15.605], [-9.632, 8.182, 14.06], [-7.895, 7.209, 15.437], [-18.132, 6.247, 15.374], [-16.03, 9.928, 15.539], [-13.953, 8.82, 15.533], [-12.19, 7.95, 14.146], [-9.696, 5.596, 14.814], [-7.685, 12.102, 15.608], [-18.052, 11.161, 15.614], [-15.845, 7.907, 14.172], [-14.076, 6.48, 15.528], [-12.093, 12.601, 14.96], [-9.444, 10.211, 15.521], [-15.967, 12.448, 15.008], [-13.94, 11.289, 15.739], [-8.414, 11.09, 17.638], [-18.788, 9.941, 17.681], [-12.521, 11.153, 17.669], [-10.496, 9.816, 17.652], [-8.479, 8.62, 17.52], [-18.873, 7.493, 17.47], [-16.683, 11.2, 17.578], [-14.628, 9.926, 17.641], [-12.506, 8.609, 17.576], [-10.537, 7.509, 16.315], [-8.584, 6.214, 17.558], [-18.838, 12.426, 17.621], [-16.751, 8.687, 17.533], [-14.642, 7.513, 17.609], [-12.44, 6.233, 17.46], [-10.499, 12.222, 16.965], [-16.721, 6.272, 17.379], [-14.623, 12.46, 17.635], [-9.057, 12.368, 19.668], [-6.972, 11.142, 19.668], [-13.226, 12.368, 19.668], [-11.142, 11.142, 19.668], [-9.057, 9.917, 19.668], [-6.972, 8.692, 19.668], [-17.395, 12.368, 19.668], [-15.311, 11.142, 19.668], [-13.226, 9.917, 19.668], [-11.142, 8.692, 19.668], [-9.057, 7.466, 19.668], [-6.972, 6.241, 19.668], [-17.395, 9.917, 19.668], [-15.311, 8.692, 19.668], [-13.226, 7.466, 19.668], [-11.141, 6.241, 19.668], [-17.395, 7.466, 19.668], [-15.311, 6.241, 19.668], [-7.667, 9.917, 21.724], [-18.09, 8.692, 21.724], [-11.836, 9.917, 21.724], [-9.752, 8.692, 21.724], [-7.667, 7.466, 21.724], [-18.09, 6.241, 21.724], [-16.006, 9.917, 21.724], [-13.921, 8.692, 21.724], [-11.836, 7.466, 21.724], [-9.752, 6.241, 21.724], [-7.667, 12.368, 21.724], [-18.09, 11.142, 21.724], [-16.006, 7.466, 21.724], [-13.921, 6.241, 21.724], [-11.836, 12.368, 21.724], [-9.752, 11.142, 21.724], [-16.006, 12.368, 21.724], [-13.921, 11.142, 21.724]]}, "notes_on_the_results": {"warnings": ["The first layer has been pulled out of shape. For 2 of its 18 Cu, the nearest atom of the film's other layers is 3.55 to 3.57 Å away, against 2.48 Å as it was laid. Parting the film just behind that layer wasn't calculated.", "In every placing that PET-MAD tried, some atom left its layer, so this interface is not abrupt."]}, "run_times": ["search of a film's placings with PET-MAD (132 atoms): 181 s on 16 vCPUs (AMD EPYC).", "r²SCAN+rVV10 relaxation of a slab, 6 runs (60 to 132 atoms): 56 to 1,589 s each on 16 vCPUs (AMD EPYC, Intel Xeon)."]}